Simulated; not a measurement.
{"material": "amorphous SiO₂/largely crystalline HfO₂ with an oxide layer of 75% Pb and 25% Th", "family": "dipole layers between amorphous silica and largely crystalline hafnia", "design": {"dopant": "Pb", "codopant": "Th", "share": 25}, "added_cations_1e14_per_cm2": {"Pb": 5.44, "Th": 1.81}, "method": "Learned potentials made this structure. NEP89 quenched the two films, and PET-MAD relaxed them, and then, with every mass set to 25 u, melted the middle of the stack at 5000 K, held it at 3200 K for 4.5 ps, cooled it to 1400 K in 9 ps and then to 100 K, and relaxed it. r²SCAN at 500 eV (PAW, Γ point, dipole correction) then relaxed it for up to 12 steps, towards 0.12 eV/Å. Atoms tagged 0 stayed where the potentials put them, and those tagged 2 moved as one body. The undoped stacks' and crystalline oxides' values were calculated beforehand in the DFT code, with the same PAW files. A threshold shift is the vacuum step of a blank, which is the same stack with a layer of HfO₂, less this stack's.", "check_against_measurements": "This method missed its check: for six elements, differences between mean shifts were 0.32 V off, where 0.25 was allowed and predicting no change gives 0.44. That supports a large change's direction, and not its size. The other quantities are unchecked. No measured shift was compared for Pb. No measured shift was compared for Th.", "limits": "There is no silicon channel, gate metal or fixed charge, and the layer was put at the interface by hand. The potentials have no explicit long-range electrostatics. PET-MAD's energies favour large dipoles more than r²SCAN's do, so it probably exaggerates differences between layers. The slab's free faces can set its gap. The melt's height is fixed by an assumed volume for each oxide, which the added thickness mostly repeats.", "note": "This is one small glass. Its step scatters from glass to glass by 0.6 to 1.2 V, depending on the layer, so only the mean of many is a prediction. A state's shares are as the DFT code divides it among the atoms, and another division would give other shares.", "zero_of_the_shifts": "The blank only adds HfO₂ to HfO₂, which should shift nothing, yet its vacuum step lies 0.26 ± 0.05 V from that of the stack with no layer, for an unknown cause. So the zero of these shifts is unsure by about that much, and those from the blank were mostly more negative than the measured ones.", "threshold_shift_of_all_cells_V": {"mean": -0.705, "standard_error": 0.078, "cells": 128, "mean_from_the_stack_with_no_layer": -0.44}, "r2SCAN": {"vacuum_step_hafnia_less_silica_eV": -0.258, "slab_gap_eV": 3.191, "highest_filled_state_shares": {"O": 0.71, "Si": 0.0, "Hf": 0.01, "Pb": 0.26, "Th": 0.02}, "lowest_empty_state_shares": {"O": 0.37, "Si": 0.02, "Hf": 0.01, "Pb": 0.6, "Th": 0.0}, "threshold_shift_V": -0.626, "largest_force_left_eV_per_angstrom": 0.105, "dopants": {"Pb": {"effective_coordination_number": 2.95, "oxygen_bond_angstrom": 2.294, "share_of_its_oxygens_on_Si": 0.18, "share_of_its_oxygens_on_Hf": 0.65}, "Th": {"effective_coordination_number": 6.05, "oxygen_bond_angstrom": 2.356, "share_of_its_oxygens_on_Si": 0.08, "share_of_its_oxygens_on_Hf": 0.75}}, "Si_O_Si_bridges": 46, "oxygens_on_one_Si": 4, "O_O_bonds": 0}, "structure_from_the_learned_potentials": {"cell_angstrom": [10.5, 10.5, 30.0], "elements": "O Si O O O O Si O O O Si O O Si O O Si Si Si O O Si O O O Si Si O Si O O O Si O O Si Si O O Si O Si O Si O O O O Si Si O O Si O O Si O O Si O O O O O O O Si O O O Si O O O Hf O O O O O Hf O O Hf O O Hf O O O Hf O O O Hf O O O Hf O Hf O O O O O O O O O O O Hf O O Hf Hf Hf O O Hf O O Hf Hf Hf Hf Hf Hf Hf O O O Hf Hf Hf O O O O O O Hf O O O Pb O O Pb O Pb Pb O O O Pb O Th O Pb Th", "tags": "010010001011001101110100101100110100100110001000000100100001011101101111112212221112112212212112212111222112122222112122222121222111111121111212111111111111111111", "positions_angstrom": [[7.891, 5.193, 6.624], [9.272, 1.747, 10.656], [6.822, 0.282, 8.354], [1.609, 0.13, 8.305], [1.826, 1.472, 10.594], [0.536, 1.276, 6.183], [8.693, 3.921, 7.288], [8.406, 7.182, 8.326], [3.08, 9.506, 12.364], [0.491, 7.145, 8.218], [8.863, 4.569, 10.411], [7.763, 1.84, 10.15], [2.058, 3.404, 5.674], [9.74, 7.282, 9.264], [9.654, 6.034, 10.426], [7.273, 9.17, 10.166], [4.563, 2.6, 8.563], [3.214, 0.192, 13.563], [3.117, 5.113, 11.788], [7.335, 4.508, 10.94], [5.439, 8.671, 8.057], [8.603, 9.393, 11.071], [3.94, 5.146, 5.536], [1.858, 6.798, 5.945], [2.898, 5.479, 10.208], [4.308, 0.776, 6.234], [6.064, 5.499, 11.145], [4.456, 10.402, 14.546], [6.03, 9.64, 9.208], [7.02, 7.79, 6.151], [5.5, 8.73, 12.406], [3.618, 1.459, 12.582], [7.302, 1.797, 8.62], [9.777, 8.6, 10.218], [4.41, 7.724, 5.79], [0.564, 7.515, 6.622], [6.828, 7.942, 12.898], [9.622, 7.086, 5.994], [4.414, 2.258, 5.486], [3.046, 2.26, 11.32], [9.24, 0.354, 11.507], [1.221, 1.483, 9.107], [6.127, 2.892, 8.661], [3.434, 6.524, 6.272], [4.766, 4.987, 12.01], [3.928, 3.719, 7.608], [5.436, 10.142, 5.877], [4.317, 1.161, 7.826], [8.194, 6.815, 6.745], [3.628, 3.622, 6.02], [8.135, 2.38, 7.336], [2.348, 6.057, 12.817], [0.884, 2.815, 6.604], [3.536, 6.479, 7.882], [10.126, 1.447, 9.33], [1.424, 10.497, 6.683], [8.848, 4.271, 8.849], [2.868, 0.084, 5.946], [5.616, 8.594, 6.441], [9.616, 3.284, 11.18], [0.703, 9.109, 6.364], [6.821, 6.638, 11.963], [2.473, 3.631, 11.956], [4.867, 10.086, 10.257], [10.112, 3.799, 6.515], [4.046, 2.598, 10.093], [3.921, 6.485, 9.452], [1.507, 2.741, 8.12], [5.461, 5.968, 9.696], [8.237, 8.723, 12.497], [4.289, 9.025, 11.38], [3.78, 7.823, 10.4], [4.929, 1.012, 18.827], [6.761, 0.871, 20.808], [10.226, 0.6, 22.985], [8.479, 9.984, 22.698], [10.182, 0.891, 20.765], [6.727, 9.662, 24.51], [8.478, 7.26, 22.506], [8.474, 2.011, 22.499], [10.222, 4.869, 19.278], [6.737, 8.608, 20.616], [1.536, 0.949, 18.913], [4.976, 8.515, 24.087], [10.213, 6.116, 20.896], [6.692, 0.112, 17.085], [1.475, 8.516, 24.091], [1.475, 4.738, 22.701], [3.223, 0.86, 20.868], [4.976, 9.985, 22.695], [8.475, 3.262, 24.085], [8.494, 1.026, 18.816], [8.477, 4.736, 22.698], [10.235, 3.436, 20.742], [8.491, 7.564, 20.393], [3.227, 1.969, 24.454], [3.231, 7.22, 24.463], [10.113, 6.45, 14.4], [6.726, 5.849, 22.989], [3.216, 8.627, 20.603], [6.724, 10.077, 19.115], [8.63, 3.612, 18.745], [4.974, 4.737, 22.699], [6.723, 7.221, 24.458], [6.725, 1.97, 24.452], [3.214, 6.139, 20.759], [8.568, 6.172, 18.836], [4.972, 7.262, 22.503], [6.555, 4.16, 17.175], [4.974, 2.011, 22.498], [10.222, 1.968, 24.457], [1.475, 9.986, 22.698], [3.226, 0.6, 22.983], [1.473, 7.264, 22.508], [5.262, 6.178, 18.799], [8.498, 2.278, 20.397], [8.477, 8.514, 24.089], [4.982, 7.452, 20.354], [3.225, 9.662, 24.511], [1.472, 2.013, 22.501], [4.974, 3.262, 24.084], [10.228, 9.661, 24.514], [10.223, 7.219, 24.467], [1.505, 7.474, 20.36], [10.225, 5.852, 22.992], [1.477, 2.32, 20.351], [1.474, 3.264, 24.087], [6.728, 0.598, 22.983], [3.225, 5.852, 22.991], [4.9, 0.668, 16.317], [1.502, 8.894, 18.742], [0.024, 10.444, 16.995], [6.545, 3.381, 20.194], [6.88, 5.004, 18.995], [3.242, 10.082, 19.174], [4.914, 2.184, 20.433], [6.725, 4.41, 24.512], [6.812, 6.09, 20.862], [6.897, 7.604, 14.448], [3.29, 3.333, 20.174], [4.988, 8.961, 18.858], [10.225, 4.409, 24.514], [10.237, 10.101, 19.058], [3.224, 4.41, 24.514], [1.887, 0.385, 14.471], [8.478, 8.98, 18.814], [4.877, 3.944, 15.498], [10.267, 8.636, 20.564], [1.202, 6.194, 18.79], [3.135, 4.963, 18.525], [3.79, 2.336, 16.605], [0.273, 4.148, 14.044], [8.523, 7.137, 15.786], [1.869, 3.76, 15.408], [6.168, 2.101, 15.418], [9.781, 2.712, 15.812], [1.545, 8.98, 16.275], [1.079, 3.465, 18.552], [7.928, 2.226, 16.807], [3.15, 10.279, 17.069], [0.728, 7.544, 12.823], [1.455, 1.962, 16.556]]}, "structure_after_r2SCAN": {"cell_angstrom": [10.5, 10.5, 30.0], "elements": "O Si O O O O Si O O O Si O O Si O O Si Si Si O O Si O O O Si Si O Si O O O Si O O Si Si O O Si O Si O Si O O O O Si Si O O Si O O Si O O Si O O O O O O O Si O O O Si O O O Hf O O O O O Hf O O Hf O O Hf O O O Hf O O O Hf O O O Hf O Hf O O O O O O O O O O O Hf O O Hf Hf Hf O O Hf O O Hf Hf Hf Hf Hf Hf Hf O O O Hf Hf Hf O O O O O O Hf O O O Pb O O Pb O Pb Pb O O O Pb O Th O Pb Th", "tags": "010010001011001101110100101100110100100110001000000100100001011101101111112212221112112212212112212111222112122222112122222121222111111121111212111111111111111111", "positions_angstrom": [[7.891, 5.193, 6.624], [9.27, 1.756, 10.669], [6.822, 0.282, 8.354], [1.609, 0.13, 8.305], [1.844, 1.488, 10.588], [0.536, 1.276, 6.183], [8.693, 3.921, 7.288], [8.406, 7.182, 8.326], [3.145, 9.523, 12.292], [0.491, 7.145, 8.218], [8.865, 4.573, 10.411], [7.769, 1.846, 10.143], [2.058, 3.404, 5.674], [9.74, 7.282, 9.264], [9.648, 6.041, 10.413], [7.28, 9.157, 10.137], [4.563, 2.6, 8.563], [3.486, 0.198, 13.429], [3.14, 5.118, 11.792], [7.32, 4.5, 10.88], [5.439, 8.671, 8.057], [8.598, 9.391, 11.05], [3.94, 5.146, 5.536], [1.858, 6.798, 5.945], [2.942, 5.449, 10.202], [4.308, 0.776, 6.234], [6.095, 5.513, 11.198], [4.826, 10.358, 14.232], [6.03, 9.64, 9.208], [7.02, 7.79, 6.151], [5.498, 8.51, 12.243], [3.787, 1.491, 12.465], [7.302, 1.797, 8.62], [9.776, 8.621, 10.183], [4.41, 7.724, 5.79], [0.564, 7.515, 6.622], [6.846, 7.907, 12.936], [9.622, 7.086, 5.994], [4.414, 2.258, 5.486], [3.064, 2.29, 11.296], [9.233, 0.351, 11.501], [1.221, 1.483, 9.107], [6.127, 2.892, 8.661], [3.434, 6.524, 6.272], [4.78, 4.971, 12.011], [3.928, 3.719, 7.608], [5.436, 10.142, 5.877], [4.317, 1.161, 7.826], [8.194, 6.815, 6.745], [3.628, 3.622, 6.02], [8.135, 2.38, 7.336], [2.372, 6.098, 12.785], [0.884, 2.815, 6.604], [3.536, 6.479, 7.882], [10.129, 1.459, 9.339], [1.424, 10.497, 6.683], [8.848, 4.271, 8.849], [2.868, 0.084, 5.946], [5.616, 8.594, 6.441], [9.611, 3.29, 11.193], [0.703, 9.109, 6.364], [6.924, 6.491, 12.157], [2.478, 3.638, 11.968], [4.877, 10.09, 10.244], [10.112, 3.799, 6.515], [4.034, 2.655, 10.067], [3.921, 6.494, 9.452], [1.507, 2.741, 8.12], [5.485, 6.096, 9.784], [8.228, 8.704, 12.457], [4.292, 8.972, 11.296], [3.656, 7.872, 10.286], [5.546, 0.877, 18.434], [7.324, 0.723, 20.468], [10.819, 0.452, 22.626], [9.072, 9.836, 22.339], [10.768, 0.764, 20.419], [7.32, 9.514, 24.15], [9.07, 7.112, 22.147], [9.067, 1.862, 22.139], [10.797, 4.732, 18.911], [7.32, 8.456, 20.275], [2.109, 0.813, 18.571], [5.568, 8.366, 23.728], [10.787, 5.967, 20.526], [7.273, -0.13, 16.725], [2.068, 8.368, 23.731], [2.068, 4.589, 22.341], [3.831, 0.718, 20.505], [5.568, 9.837, 22.336], [9.068, 3.113, 23.725], [9.037, 0.875, 18.499], [9.069, 4.587, 22.339], [10.817, 3.307, 20.393], [9.07, 7.403, 20.041], [3.82, 1.821, 24.095], [3.823, 7.072, 24.104], [10.361, 6.919, 14.542], [7.319, 5.701, 22.63], [3.789, 8.478, 20.26], [7.293, 9.925, 18.801], [9.21, 3.473, 18.389], [5.566, 4.589, 22.34], [7.315, 7.073, 24.098], [7.318, 1.821, 24.093], [3.798, 5.987, 20.394], [9.138, 6.048, 18.433], [5.565, 7.113, 22.144], [7.044, 3.916, 16.888], [5.566, 1.862, 22.139], [10.815, 1.82, 24.098], [2.068, 9.838, 22.338], [3.818, 0.452, 22.624], [2.065, 7.115, 22.149], [5.854, 6.035, 18.44], [9.081, 2.153, 20.058], [9.07, 8.365, 23.73], [5.556, 7.3, 20.0], [3.817, 9.514, 24.151], [2.065, 1.865, 22.141], [5.567, 3.113, 23.725], [10.82, 9.512, 24.154], [10.816, 7.07, 24.107], [2.085, 7.319, 20.008], [10.818, 5.703, 22.633], [2.07, 2.194, 20.008], [2.067, 3.116, 23.727], [7.32, 0.45, 22.623], [3.817, 5.704, 22.632], [5.436, 0.505, 16.021], [2.074, 8.754, 18.418], [0.506, 10.263, 16.705], [7.139, 3.227, 19.847], [7.46, 4.854, 18.642], [3.818, 9.93, 18.838], [5.507, 2.036, 20.076], [7.318, 4.262, 24.153], [7.419, 5.928, 20.496], [6.911, 7.783, 14.506], [3.895, 3.184, 19.791], [5.566, 8.815, 18.535], [10.818, 4.261, 24.155], [10.804, 9.964, 18.751], [3.816, 4.262, 24.155], [2.214, 0.394, 14.382], [9.05, 8.829, 18.478], [5.448, 3.783, 15.188], [10.841, 8.487, 20.225], [1.782, 6.059, 18.422], [3.715, 4.828, 18.124], [4.298, 2.179, 16.235], [0.642, 4.407, 14.127], [8.7, 7.763, 15.845], [2.309, 3.83, 15.285], [6.714, 1.899, 15.099], [10.322, 2.574, 15.541], [2.056, 8.793, 16.017], [1.676, 3.34, 18.237], [8.463, 2.04, 16.495], [3.74, 10.086, 16.765], [0.806, 7.718, 12.791], [1.972, 1.874, 16.273]]}, "run_times": ["melt and quench of 2 cells with the learned potential PET-MAD, 64 runs (162 atoms): 2,107 to 6,017 s each on 4 vCPUs (AMD EPYC, Intel Xeon).", "r²SCAN relaxation, 128 runs (162 atoms): 150 to 1,161 s each on 16 vCPUs (AMD EPYC, Intel Xeon).", "HSE06 single point, 4 runs (162 atoms): 513 to 1,019 s each on 16 vCPUs (AMD EPYC, Intel Xeon)."]}